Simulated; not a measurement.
{"formula": "CaCoRuSi2", "space_group": "I-4m2", "property": "Mössbauer parameters", "of": {"nucleus": "99Ru"}, "method": {"name": "r²SCAN", "program": "dft", "known_error": "In our tests its isomer shifts missed 11 measured ones by 0.06 mm/s on average, of a range of 1.9."}, "notes": ["The parameters are for atoms at rest. Velocities are for the γ ray of 89.4 keV. The coupling is eQVzz, for the excited level's tabulated quadrupole moment Q of +231 mb (Stone, IAEA, INDC(NDS)-0833, 2021).", "The isomer shift is against Ru metal, from the density at the nucleus by a straight line that is fitted to the measured shifts of 11 sites. Four of those are complex ions, which we calculated in salts of our own choice. We haven't compared this nucleus's calculated couplings with measured ones.", "The remaining notes are on the crystal's structure and ground state.", "r²SCAN puts the magnetic metals Cr, Fe and Co too low in energy beside many of their compounds, so one that has been made can seem unstable, most of all where that element is among its competing phases."], "values": {"sites": {"Ru": {"isomer_shift_mm_per_s": -0.2, "quadrupole_coupling_mm_per_s": 0.3, "Vzz_1e21_V_per_m2": 3.9, "asymmetry": 0, "Vzz_axis": "along c"}}}, "structure": {"cell": {"a": 4.028, "c": 9.8}, "sites": [["Ca", "2a", 0, 0, 0], ["Co", "2c", 0, 0.5, 0.25], ["Ru", "2d", 0, 0.5, 0.75], ["Si", "4e", 0, 0, 0.3661]], "relaxed_in": "r²SCAN", "starting_structure": "a calculated one from the Open Quantum Materials Database"}, "ground_state": {"method": "r²SCAN", "program": "dft", "energy_above_hull_meV_per_atom": 12, "magnetic_order": "none"}, "notes_on_the_results": {"notes": ["By Löwdin's projections, Ru's d orbitals hold 7.61 electrons, and dxy + dx²−y² − (dxz + dyz)/2 − dz² is −0.19, with z along the axis of Vzz. These counts move charge from anions to cations, so they compare only between sites with like neighbours, and to about 0.03 electron. A positive imbalance makes Vzz more positive, but uneven p orbitals, which aren't counted, often outweigh it."]}, "run_times": {"this_property": ["r²SCAN single point with electric field gradients, 2 runs (5 atoms): 24 s (2,304 k-points) and 42 s (4,800 k-points) on 4 vCPUs (AMD EPYC).", "r²SCAN single point (5 atoms, 1,125 k-points): 16 s on 4 vCPUs (AMD EPYC).", "Together these used 5.5 vCPU-minutes."]}}